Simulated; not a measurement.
{"property": "formation energy and charge levels of a defect in a 2D semiconductor or insulator", "host": "monolayer WS₂ (2H)", "formula": "WS2", "defect": "Sc on a site of W beside a vacancy on a site of S", "symbol": "Sc_W–v_S", "series": ["Atoms on a site of W, beside a vacancy on a site of S, in monolayer WS₂, with what is put in changing", "Monolayers with Sc on the site of a cation beside a vacancy on the site of an anion, with the host changing"], "method": "Plane-wave PAW DFT in our DFT code, on a free-standing monolayer that repeats only in its plane, with no symmetry and no vibrations. r²SCAN+rVV10 made 66 rough relaxations in a cell of 48 sites at one k-point, from different sites, remade bonds, random moves and net spins, and from the lowest neutral shapes among 120 relaxations in a learned potential. The search had no starts from the learned potential PET-MAD. In 3,051 other cases its starts gave a neutral form over 0.1 eV (4% of a typical gap) below the other first starts' in 1.0%, and such a form of another defect in 2.4%. That test covered only neutral states. r²SCAN+rVV10 relaxed the lowest few at each charge in the main cell of 108 sites at Γ, and HSE06, which has no dispersion here, relaxed the lowest few of those, and each charge's shape at the next. r²SCAN+rVV10 also tried HSE06's lowest. rev-vdW-DF2 relaxed only r²SCAN+rVV10's lowest, or failing that HSE06's. Each of these three functionals has its own lattice, which is held. Forces were brought under 0.025 eV/Å. The charges from −2 to +2 were tried. The screened hybrid is a single point on HSE06's structure. It is r²SCAN with a share of exact exchange that follows the sheet's calculated screening, from 7% at short range to 100% at long range. Spin–orbit coupling is only in the values that name it, which are single points with any moment along the normal. Each listed charge's lowest state in the main cell was tested by our DFT code's search for lower electronic states. A charged cell is corrected to a lone defect by our own form of the dielectric-slab correction (after Komsa and others, Phys. Rev. X 4, 031044), with r²SCAN+rVV10's static polarisabilities and the far atoms' potentials.", "lab_check_and_known_error": "This kind missed its lab check for levels, sites and ionisation energies, and passed it for the type of doping. The levels were measured by tunnelling in Mo and W dichalcogenides on substrates, while these sheets are free, and are themselves uncertain by 0.1 to 0.35 eV. With spin–orbit shifts added, HSE06's one-electron levels missed 21 measured depths by 0.30 eV on average (14% of the gap, against a mark of 10%), mostly by being shallower, and ordered 87% of clearly different pairs rightly. Its charge transition levels missed 12 by 0.29 eV (15%), the screened hybrid's by 0.27 (14%), and both ordered only 55% rightly. HSE06 had the measured type of doping in 24 of 26 cases, and the site, shape or spin in 10 of 14, some of them measured on thicker crystals, and two hosts' ionisation energies missed by 3% on average. Before doubtful measurements were set aside those were 25 of 29, 10 of 15 and, for three hosts, 6%. No formation energy was checked against a measurement. In r²SCAN+rVV10, and mostly in Mo and W dichalcogenides, a cell about twice as large moved formation energies and levels by 0.02 eV on average (under 1% of the mean energy or gap), though a shallow carrier's can move by 0.2. In that functional VASP repeated 49 formation energies to 0.02 eV on average (0.7% of their mean size), and 99 levels to under 0.01 eV (0.3% of the gap). In 59 cases from across this kind, a search with three times the starts found an HSE06 state that was over 0.1 eV lower (4% of a typical gap) at 10 of 195 charges, by up to 0.85 eV, though at none in a Mo or W dichalcogenide.", "definitions": "A defect counts as named while its guests stay near their sites and no other atom leaves its own by most of a bond. Other defects of the same atoms, such as swaps, weren't searched in full. Charge transition levels are thermodynamic, between the lowest shapes and spins found at each charge, and include the weakly screened energy of charging a sheet in vacuum. Of the band gaps, only the screened hybrid's and G₀W₀'s have that energy too, so a level just beyond another method's edge (a negative depth) can be inside a free sheet's gap. The screened hybrid's depths can be a few tenths of an eV too large, as its gap is mostly wider than G₀W₀'s and lacks spin–orbit coupling. A substrate or a dielectric would narrow the gap, and make donors and acceptors shallower. A carrier spreads over the cell if its mean weight on the outer half of the atoms is over 60% of that on all. A charge that is only such a carrier isn't counted, and a method that doesn't hold a charge has no value for its levels. A defect that is positive at mid-gap acts as a donor, and one that is negative as an acceptor, while a neutral one may still be a deep trap. There two charges are given where a level lies within 0.1 eV, and a neutral defect's spread carrier counts as given up. The screening length is 2π times the in-plane polarisability. One-electron levels are Kohn–Sham eigenvalues above that method's valence band, aligned by the far atoms with no charge correction. They're among the ten bands on either side of the last filled one, less those that spread over the cell. Without spin or spin–orbit coupling each holds two electrons. HSE06's solid reservoirs have r²SCAN+rVV10's cells, which are scaled to its own minimum unless they hold layers, chains or molecules. In a limit that is rich in one of the host's elements, the monolayer sets the other's, and no further compound is considered. A method in which the monolayer is unstable against its elements has no such limits. Heights count from the bent sheet, and nearest atoms are in Å from the defect's middle, with z along the normal. Moments are Hirshfeld's. A small v is a vacancy.", "notes": ["Sc_W–v_S(+1) has another spin within 0.05 eV in HSE06, so its spin is undecided.", "Sc_W–v_S(+1) ended with other moments in r²SCAN+rVV10 with spin–orbit coupling than it started with.", "Sc_W–v_S(-1) has another spin within 0.05 eV in HSE06, so its spin is undecided.", "Sc_W–v_S(-1) has opposed moments in HSE06, which favours them, so it may be a broken-symmetry stand-in for the true spin state. Its largest moment is 0.4 μB there, and 0.0 in r²SCAN+rVV10, where a search found a state only 2 meV lower, probably with moments.", "In HSE06 the level to the charge +2 lies well inside the valence band, and isn't listed.", "The charge -3 wasn't tried, and may be stable too.", "In HSE06 the charge +1 is stable over less than 0.15 eV, which is within the method's error."], "host_values": {"lattice_constants_Å": {"HSE06": [3.159], "r²SCAN+rVV10": [3.17], "rev-vdW-DF2": [3.173]}, "bonds_in_HSE06_Å": {"W–S": [2.4]}, "band_gap_eV": {"HSE06": 2.36, "screened hybrid": 2.93, "r²SCAN+rVV10": 1.97, "rev-vdW-DF2": 1.86, "r²SCAN+rVV10 with spin–orbit coupling": 1.71, "G₀W₀ from r²SCAN, on HSE06's structure": 2.7}, "valence_band_from_the_vacuum_eV": {"HSE06": -6.11, "screened hybrid": -6.43, "r²SCAN+rVV10": -5.95, "rev-vdW-DF2": -5.93, "r²SCAN+rVV10 with spin–orbit coupling": -5.72}, "static_screening_length_in_r²SCAN+rVV10_Å": 37.7, "formation_energy_eV_per_formula_unit": {"HSE06": -2.74, "r²SCAN+rVV10": -2.55, "rev-vdW-DF2": -2.49}}, "formation_energy_when_neutral_eV": {"from hcp Sc, bcc W and α-S": {"HSE06": 3.05, "r²SCAN+rVV10": 2.75, "rev-vdW-DF2": 2.8}, "on the two limits": "They are lower bounds, since a guest's own compounds with the host's elements may form first, which can raise them by several eV.", "W-rich, with Sc from hcp Sc": {"HSE06": 1.68, "r²SCAN+rVV10": 1.47, "rev-vdW-DF2": 1.55}, "S-rich, with Sc from hcp Sc": {"HSE06": 0.31, "r²SCAN+rVV10": 0.2, "rev-vdW-DF2": 0.31}}, "energy_to_part_it_into_its_two_neutral_defects_eV": {"HSE06": 0.4, "r²SCAN+rVV10": 0.35, "rev-vdW-DF2": 0.33}, "charge_with_the_Fermi_level_at_mid_gap": {"HSE06": "-1", "screened hybrid": "-1", "r²SCAN+rVV10": "-1", "rev-vdW-DF2": "-1"}, "charges_stable_within_the_gap": {"HSE06": [1, 0, -1, -2], "screened hybrid": [1, 0, -1, -2]}, "charge_transition_levels": [{"transition": "(+1/0)", "from_the_vacuum_eV": {"HSE06": -6.08, "screened hybrid": -6.11, "r²SCAN+rVV10": -6.07, "rev-vdW-DF2": -6.13, "r²SCAN+rVV10 with spin–orbit coupling": -5.99}, "above_the_valence_band_eV": {"HSE06": 0.03, "screened hybrid": 0.32, "r²SCAN+rVV10": -0.12, "rev-vdW-DF2": -0.2, "r²SCAN+rVV10 with spin–orbit coupling": -0.27}, "below_the_conduction_band_eV": {"HSE06": 2.33, "screened hybrid": 2.61, "r²SCAN+rVV10": 2.09, "rev-vdW-DF2": 2.06, "r²SCAN+rVV10 with spin–orbit coupling": 1.98}}, {"transition": "(0/-1)", "from_the_vacuum_eV": {"HSE06": -5.13, "screened hybrid": -5.15, "r²SCAN+rVV10": -5.13, "rev-vdW-DF2": -5.22, "r²SCAN+rVV10 with spin–orbit coupling": -5.07}, "above_the_valence_band_eV": {"HSE06": 0.98, "screened hybrid": 1.28, "r²SCAN+rVV10": 0.82, "rev-vdW-DF2": 0.71, "r²SCAN+rVV10 with spin–orbit coupling": 0.65}, "below_the_conduction_band_eV": {"HSE06": 1.38, "screened hybrid": 1.64, "r²SCAN+rVV10": 1.16, "rev-vdW-DF2": 1.16, "r²SCAN+rVV10 with spin–orbit coupling": 1.06}}, {"transition": "(-1/-2)", "from_the_vacuum_eV": {"HSE06": -4.05, "screened hybrid": -4.07, "r²SCAN+rVV10": -4.05, "rev-vdW-DF2": -4.07, "r²SCAN+rVV10 with spin–orbit coupling": -4.04}, "above_the_valence_band_eV": {"HSE06": 2.06, "screened hybrid": 2.36, "r²SCAN+rVV10": 1.9, "rev-vdW-DF2": 1.86, "r²SCAN+rVV10 with spin–orbit coupling": 1.68}, "below_the_conduction_band_eV": {"HSE06": 0.3, "screened hybrid": 0.57, "r²SCAN+rVV10": 0.07, "rev-vdW-DF2": 0.0, "r²SCAN+rVV10 with spin–orbit coupling": 0.03}}], "agreement_of_the_methods": "HSE06, r²SCAN+rVV10 and rev-vdW-DF2 agree on the sign of the formation energy from the elements, and span 0.30 eV, or 10% of the largest. HSE06, screened hybrid, r²SCAN+rVV10 and rev-vdW-DF2 agree on its charge at mid-gap. From the vacuum, the 4 functionals' (+1/0) levels span 0.06 eV, or 3% of HSE06's gap. From the vacuum, the 4 functionals' (0/-1) levels span 0.09 eV, or 4% of HSE06's gap. From the vacuum, the 4 functionals' (-1/-2) levels span 0.02 eV, or 1% of HSE06's gap.", "states": [{"charge": 1, "method": "HSE06", "net_spin_μB": 2, "structure": "One Sc lies 0.08 Å along the normal from a site of W, with 5 S at 2.47 (×3) and 2.50 (×2) Å and 6 W at 3.22 (×4) and 3.28 (×2) Å. A site of S is empty, and around it W–W is 3.19 Å, against 3.16 Å in the perfect sheet. The two sites are 2.40 Å apart.", "largest_moments_μB": ["W 0.63", "W 0.63", "W -0.22", "W -0.22", "W 0.20", "W 0.20", "Sc 0.18"], "Bader_charges_e": ["Sc +1.71"], "one_electron_levels_in_the_gap_eV": {"HSE06": ["0.78: up, empty, 53% on W, 36% on S, 11% on Sc", "1.41: up, empty, 67% on W, 30% on S", "2.19: up, empty, 49% on W, 39% on S, 12% on Sc", "0.68 (×2): down, empty, 60% on W, 32% on S, 8% on Sc", "1.08: down, empty, 50% on W, 37% on S, 13% on Sc", "2.06: down, empty, 69% on W, 29% on S"], "r²SCAN+rVV10 with spin–orbit coupling": ["0.00: filled", "0.17 (×2): empty", "0.30: empty", "0.37: empty", "1.14: empty", "1.35: empty"]}, "charge_correction_eV": 0.77, "nearest_atoms": ["Sc 0.00 -0.92 -0.14", "S -1.65 -1.83 1.50", "S 1.65 -1.83 1.50", "S 0.00 1.04 -1.62", "S -1.70 -1.90 -1.63", "S 1.70 -1.90 -1.63", "W -1.60 1.95 -0.14", "W 1.60 1.95 -0.14", "S 3.06 0.93 1.47", "S -3.06 0.93 1.47", "S -1.55 3.65 1.50", "S 1.55 3.65 1.50", "W 3.22 -0.93 -0.06", "W -3.22 -0.93 -0.06", "W 1.64 -3.68 -0.03", "W -1.64 -3.68 -0.03"], "next_states_found": [{"higher_by_eV": {"HSE06": 0.03}, "net_spin_μB": 0, "structure": "One Sc lies 0.06 Å along the normal and 0.06 Å sideways from a site of W, with 5 S at 2.46 (×3) and 2.48 (×2) Å and 6 W at 3.18 (×2), 3.22 (×2) and 3.34 (×2) Å. A site of S is empty, and around it W–W is 3.19 Å, against 3.16 Å in the perfect sheet. The two sites are 2.40 Å apart. Its moments are opposed (a broken-symmetry state), so this isn't a true gap between multiplets."}, {"higher_by_eV": {"HSE06": 0.09}, "net_spin_μB": 4, "structure": "One Sc lies on a site of W, with 5 S at 2.48 Å and 6 W at 3.22 (×4) and 3.29 (×2) Å. A site of S is empty, and around it W–W is 3.17 Å, against 3.16 Å in the perfect sheet. The two sites are 2.40 Å apart."}]}, {"charge": 0, "method": "HSE06", "net_spin_μB": 1, "structure": "One Sc lies 0.07 Å sideways from a site of W, with 5 S at 2.49 Å and 6 W at 3.17 (×2), 3.21 (×2) and 3.28 (×2) Å. A site of S is empty, and around it W–W is 3.04 Å, against 3.16 Å in the perfect sheet. The two sites are 2.40 Å apart.", "largest_moments_μB": ["W 0.29", "W 0.29", "W -0.24", "W -0.24", "W 0.23", "W 0.23", "Sc 0.17"], "Bader_charges_e": ["Sc +1.70"], "one_electron_levels_in_the_gap_eV": {"HSE06": ["0.01: up, filled, 61% on W, 34% on S, 5% on Sc", "0.08: up, filled, 58% on W, 35% on S, 7% on Sc", "0.92: up, empty, 53% on W, 37% on S, 10% on Sc", "2.08: up, empty, 69% on W, 28% on S", "0.14: down, filled, 61% on W, 34% on S, 5% on Sc", "0.87: down, empty, 59% on W, 31% on S, 10% on Sc", "1.13: down, empty, 49% on W, 39% on S, 13% on Sc", "2.18: down, empty, 72% on W, 25% on S"], "r²SCAN+rVV10 with spin–orbit coupling": ["0.08: filled", "0.33: empty", "0.36: empty", "0.53: empty", "1.46: empty", "1.54: empty"]}, "nearest_atoms": ["Sc 0.00 -0.88 -0.10", "S 1.65 -1.87 1.51", "S -1.65 -1.87 1.51", "S 0.00 0.99 -1.73", "S 1.67 -1.93 -1.61", "S -1.67 -1.93 -1.61", "W -1.52 1.91 -0.19", "W 1.52 1.91 -0.19", "S 3.01 0.90 1.44", "S -3.01 0.90 1.44", "S 1.52 3.60 1.47", "S -1.52 3.60 1.47", "W 3.21 -0.97 -0.06", "W -3.21 -0.97 -0.06", "W 1.63 -3.72 -0.02", "W -1.63 -3.72 -0.02"], "next_states_found": [{"higher_by_eV": {"HSE06": 0.07}, "net_spin_μB": 3, "structure": "One Sc lies 0.05 Å along the normal and 0.05 Å sideways from a site of W, with 5 S at 2.48 (×2) and 2.51 (×3) Å and 6 W at 3.19 (×2), 3.21 (×2) and 3.26 (×2) Å. A site of S is empty, and around it W–W is 3.05 Å, against 3.16 Å in the perfect sheet. The two sites are 2.40 Å apart."}]}, {"charge": -1, "method": "HSE06", "net_spin_μB": 0, "structure": "One Sc lies 0.06 Å along the normal from a site of W, with 5 S at 2.47 (×2) and 2.49 (×3) Å and 6 W at 3.20 (×4) and 3.22 (×2) Å. A site of S is empty, and around it W–W is 3.04 Å, against 3.16 Å in the perfect sheet. The two sites are 2.40 Å apart.", "largest_moments_μB": ["W 0.42", "W -0.42", "W -0.16", "W 0.16", "W 0.08", "W -0.08"], "Bader_charges_e": ["Sc +1.69"], "one_electron_levels_in_the_gap_eV": {"HSE06": ["0.12: up, filled, 66% on W, 31% on S", "0.27: up, filled, 58% on W, 34% on S, 9% on Sc", "0.38: up, filled, 59% on W, 34% on S, 8% on Sc", "1.18: up, empty, 51% on W, 38% on S, 11% on Sc", "2.27: up, empty, 73% on W, 25% on S", "0.12: down, filled, 66% on W, 31% on S", "0.27: down, filled, 58% on W, 34% on S, 9% on Sc", "0.38: down, filled, 59% on W, 34% on S, 8% on Sc", "1.18: down, empty, 51% on W, 38% on S, 11% on Sc", "2.27: down, empty, 73% on W, 25% on S"], "r²SCAN+rVV10 with spin–orbit coupling": ["0.07 (×2): filled", "0.27 (×2): filled", "0.54 (×2): empty", "1.59 (×2): empty"]}, "charge_correction_eV": 0.79, "nearest_atoms": ["Sc 0.00 -0.90 -0.13", "S 1.65 -1.83 1.50", "S -1.65 -1.83 1.50", "S 1.68 -1.91 -1.64", "S -1.68 -1.91 -1.64", "S 0.00 1.01 -1.72", "W -1.52 1.92 -0.19", "W 1.52 1.92 -0.19", "S 3.02 0.92 1.43", "S -3.02 0.92 1.43", "S -1.52 3.62 1.47", "S 1.52 3.62 1.47", "W 1.60 -3.69 -0.03", "W -1.60 -3.69 -0.03", "W 3.20 -0.94 -0.07", "W -3.20 -0.94 -0.07"], "next_states_found": [{"higher_by_eV": {"HSE06": 0.05}, "net_spin_μB": 2, "structure": "One Sc lies on a site of W, with 5 S at 2.49 (×4) and 2.51 Å and 6 W at 3.21 Å. A site of S is empty, and around it W–W is 3.01 Å, against 3.16 Å in the perfect sheet. The two sites are 2.40 Å apart."}]}, {"charge": -2, "method": "HSE06", "net_spin_μB": 1, "structure": "One Sc lies 0.06 Å along the normal from a site of W, with 5 S at 2.47 (×3) and 2.49 (×2) Å and 6 W at 3.19 Å. A site of S is empty, and around it W–W is 3.05 Å, against 3.16 Å in the perfect sheet. The two sites are 2.40 Å apart.", "largest_moments_μB": ["Sc 0.15", "S 0.15", "W 0.14", "W 0.14", "W 0.08", "W 0.08"], "Bader_charges_e": ["Sc +1.68"], "one_electron_levels_in_the_gap_eV": {"HSE06": ["0.22: up, filled, 66% on W, 30% on S", "0.36: up, filled, 58% on W, 34% on S, 9% on Sc", "0.47: up, filled, 58% on W, 34% on S, 8% on Sc", "0.72: up, filled, 48% on W, 40% on S, 12% on Sc", "0.28: down, filled, 66% on W, 30% on S", "0.63: down, filled, 59% on W, 34% on S, 7% on Sc", "0.67: down, filled, 58% on W, 34% on S, 9% on Sc", "1.41: down, empty, 48% on W, 40% on S, 12% on Sc"], "r²SCAN+rVV10 with spin–orbit coupling": ["0.06: filled", "0.12: filled", "0.16: filled", "0.32: filled", "0.36: filled", "0.53 (×2): filled", "0.83: empty"]}, "charge_correction_eV": 3.16, "nearest_atoms": ["Sc 0.00 -0.91 -0.13", "S 1.64 -1.82 1.50", "S -1.64 -1.82 1.50", "S -1.68 -1.90 -1.65", "S 1.68 -1.90 -1.65", "S 0.00 1.00 -1.71", "W -1.53 1.89 -0.17", "W 1.53 1.89 -0.17", "S 3.03 0.93 1.45", "S -3.03 0.93 1.45", "S -1.52 3.61 1.48", "S 1.52 3.61 1.48", "W -3.19 -0.91 -0.07", "W 3.19 -0.91 -0.07", "W 1.61 -3.68 -0.03", "W -1.61 -3.68 -0.03"]}], "run_times": ["r²SCAN+rVV10 single point in our DFT code (48 atoms): 13 s on 4 vCPUs (AMD EPYC).", "r²SCAN+rVV10 rough relaxations of the search, up to eight in turn, in our DFT code, 17 runs (47 atoms): 42 to 1,491 s each on 4 vCPUs (AMD EPYC, AMD EPYC 9755).", "relaxations with a learned potential, and not DFT (47 atoms): 7 s on one shared H100.", "r²SCAN+rVV10 single point in our DFT code, 7 runs (107 to 108 atoms): 21 to 264 s each on 16 vCPUs (AMD EPYC, AMD EPYC 9755, Intel Xeon 6975P-C).", "r²SCAN+rVV10 relaxation in our DFT code, 10 runs (107 atoms): 68 to 303 s each on 16 vCPUs (AMD EPYC, AMD EPYC 9755).", "HSE06 single point in our DFT code (108 atoms): 15 s on one H200.", "HSE06 relaxation in our DFT code, 10 runs (107 atoms): 15 to 25 s each on one H100.", "HSE06 relaxation in our DFT code, 2 runs (107 atoms): 16 to 23 s each on one H200.", "HSE06 search for a lower electronic state in our DFT code, 5 runs (107 atoms): 36 to 56 s each on one H100.", "r²SCAN+rVV10 search for a lower electronic state in our DFT code, 6 runs (107 atoms): 346 to 1,337 s each on 16 vCPUs (AMD EPYC 9755).", "screened hybrid single point in our DFT code (108 atoms): 20 s on one H200.", "screened hybrid single point with a search for a lower electronic state in our DFT code, 5 runs (107 atoms): 77 to 157 s each on one H100.", "rev-vdW-DF2 single point in our DFT code (108 atoms): 19 s on 16 vCPUs (AMD EPYC).", "rev-vdW-DF2 relaxation with a search for a lower electronic state in our DFT code, 5 runs (107 atoms): 87 to 272 s each on 16 vCPUs (AMD EPYC 9755).", "r²SCAN+rVV10 spin–orbit single point in our DFT code (108 atoms): 9 s on one H200.", "r²SCAN+rVV10 spin–orbit single point with a search for a lower electronic state in our DFT code, 5 runs (107 atoms): 18 to 59 s each on one H100."]}